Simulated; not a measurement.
{"formula": "PtAg4Au", "space_group": "P4/mmm", "property": "electric field gradients and quadrupole couplings", "method": {"name": "r²SCAN", "program": "dft", "known_error": "These runs use's own PAW data, which differ from the ground state's."}, "notes": ["The gradients are for atoms at rest. Vzz is the tensor's principal value of largest size. A coupling is the size of eQVzz/h, for the isotope's tabulated quadrupole moment Q (Stone, IAEA, INDC(NDS)-0833, 2021). A site's number counts its element's sites in the structure's order.", "Spin–orbit coupling is left out, which can move the gradients at and beside Pt and Au. In our tests it moved some heavy elements' by next to nothing, and Bi's in Bi₂Se₃ by over half.", "We haven't compared a gradient at Pt with measurement, so the known error doesn't cover it."], "caution": "Some of these results are doubtful; see the notes after them.", "structure": {"cell": {"a": 2.851, "c": 12.456}, "sites": [["Pt", "1a", 0, 0, 0], ["Ag", "2g", 0, 0, 0.3295], ["Ag", "2h", 0.5, 0.5, 0.1613], ["Au", "1d", 0.5, 0.5, 0.5]], "relaxed_in": "r²SCAN", "starting_structure": "a calculated one from the Alexandria database"}, "values": {"sites": {"Pt": {"Vzz_1e21_V_per_m2": 2.97, "asymmetry": 0.0}, "Ag1": {"Vzz_1e21_V_per_m2": -1.11, "asymmetry": 0.0}, "Ag2": {"Vzz_1e21_V_per_m2": -1.34, "asymmetry": 0.0}, "Au": {"Vzz_1e21_V_per_m2": 6.12, "asymmetry": 0.0, "Vzz_axis": "along c", "isotope": "197Au", "quadrupole_coupling_size_MHz": 81.0, "highest_NQR_line_MHz": 40.5}}}, "ground_state": {"method": "r²SCAN", "program": "dft", "energy_above_hull_meV_per_atom": 34, "magnetic_order": "none"}, "notes_on_the_results": {"notes": ["By Löwdin's projections in the DFT code, Au's d orbitals hold 9.78 electrons, and dxy + dx²−y² − (dxz + dyz)/2 − dz² is −0.02, with z along the axis of Vzz. These counts move charge from anions to cations, so they compare only between sites with like neighbours, and to about 0.03 electron. A positive imbalance makes Vzz more positive, but uneven p orbitals, which aren't counted, often outweigh it.", "The gradient at Pt is what is left of large parts that cancel.", "The gradient at Au is less sure than the known error says. Those of linear gold(I) were 11 to 38% too small, and those of square-planar gold(III) up to 1.9 mm/s off, most of all where the measured one is near zero.", "At Pt, Ag1 and Ag2, a coarser mesh of k-points may change the gradient by up to a quarter, or by 0.04 × 10²¹ V/m² where it is small."]}, "run_times": {"this_property": ["r²SCAN single point with electric field gradients (6 atoms, 4,000 k-points): 1.9 min on 4 vCPUs (Intel Xeon).", "r²SCAN single point with electric field gradients on a coarser k-mesh as a check (6 atoms, 1,936 k-points): 31 s on 4 vCPUs (Intel Xeon).", "r²SCAN single point (6 atoms, 864 k-points): 15 s on 4 vCPUs (AMD EPYC).", "Together these used 11 vCPU-minutes."]}}